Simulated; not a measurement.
{"formula": "CoFeO(BO3)", "space_group": "Pnma", "property": "Bader charges", "method": {"name": "r²SCAN+U (U = 2.3 eV on Co and 2.5 eV on Fe), with Bader's analysis of the density", "program": "our DFT code", "known_error": "In our tests on over 100 crystals, our DFT code's and VASP's mean charges of an element differed by 0.01 e in the median, and by about 0.3 e at most, in perchlorates, where our DFT code's match a calculation with all the electrons."}, "notes": ["Sites are numbered by element in the order of the structure's list, and are given only where an element's atoms differ by 0.05 e or more.", "A Bader charge is not an oxidation state: in a salt it's usually smaller, and in an alloy it also counts how the atoms share the space.", "Our own script averages the atoms' charges, and gives any maximum of the density on a bond between two like atoms of a non-metal or metalloid to those atoms.", "The remaining notes are on the crystal's structure and ground state.", "In our tests on oxides, the gap in r²SCAN with a U missed measured ones by 0.5 eV on average, and was about as often too wide as too narrow.", "r²SCAN+U can choose the wrong magnetic order, or give one to a crystal that really has none."], "caution": "The crystal's structure or ground state is in some doubt; see the notes after the results.", "values": {"mean_charges_e": {"Co": 1.46, "Fe": 1.93, "B": 2.41, "O": -1.45}, "charges_of_unlike_sites_e": {"O1": -1.26, "O2": -1.52, "O3": -1.51, "O4": -1.51}, "mean_basin_volumes_Å3": {"Co": 9.1, "Fe": 7.7, "B": 1.6, "O": 12.5}}, "structure": {"cell": {"a": 9.334, "b": 3.114, "c": 9.394}, "sites": [["Co", "4c", 0.1015, 0.25, 0.1855], ["Fe", "4c", 0.1174, 0.25, 0.5679], ["B", "4c", 0.1682, 0.25, 0.8708], ["O", "4c", 0.0077, 0.25, 0.3837], ["O", "4c", 0.0243, 0.25, 0.8703], ["O", "4c", 0.2426, 0.25, 1.0001], ["O", "4c", 0.2447, 0.25, 0.7436]], "relaxed_in": "r²SCAN+U (U = 2.3 eV on Co and 2.5 eV on Fe)", "starting_structure": "a calculated one from the Alexandria database"}, "ground_state": {"method": "r²SCAN+U", "program": "our DFT code", "energy_above_hull_meV_per_atom": 25, "magnetic_order": "ferrimagnetic"}, "notes_on_the_results": {"notes": ["The remaining notes are on the crystal's structure and ground state.", "In rougher runs, whose k-points may differ, another magnetic order lies only 1.4 meV per Co or Fe atom above the one that is given, and has a gap in r²SCAN+U that is about 0.4 eV wider."]}, "run_times": {"this_property": ["Our DFT code, r²SCAN+U single point with Bader charges (28 atoms, 144 k-points, spin-polarised): 55 s on 16 vCPUs (AMD EPYC)."]}}